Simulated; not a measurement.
{"material": "Ti₂AlN on Si(001)", "family": "metallic compounds on silicon and germanium", "design": {"semiconductor": "Si", "face": "(001)", "contact": "Ti2AlN"}, "name": "Ti₂AlN on Si(001)", "semiconductor": "Si", "semiconductor_face": "(001)", "contact": "Ti2AlN", "contact_structure": "MAX phase", "contact_space_group": "P6_3/mmc", "spin": "none, so any magnetic order is left out", "terminating_element": null, "segregated_element": null, "method": "Periodic cells of alternating semiconductor and contact, each with two interfaces and its own orientation of the contact, which takes the strain. The learned potential PET-MAD chose each cell's endings and arrangement. Our DFT code then relaxed all but the semiconductor's middle in r²SCAN (PAW, 480 eV). A barrier joins r²SCAN's Fermi level to the bulk's HSE06 band edges through the electrostatic potential in that middle, with spin–orbit coupling in the valence edge. It and the interface energy are means of the cell's two interfaces. The interface energy is against the bulk semiconductor and the strained contact, whose strain energy is the learned potential's, at the chemical potentials given, and against the pure element for any added atoms. A relaxation has settled once its forces are under 0.12 eV/Å and the next step promises under 0.03 eV, or once they are under 0.35 eV/Å and two steps have gained under 0.03 eV.", "check_against_measurements": {"summary": "This method failed its comparison with measurements on such contacts. Against published barriers of 12 compound contacts on Si and Ge, half of them sputtered nitrides and most with one reading, it was 0.30 eV off (root mean square). The difference between two contacts was 0.36 eV off, which is worse than the 0.26 eV of predicting none, and had the right sign in only 7 of 18 pairs that differ by 0.2 eV or more. Three of the nitrides, including the worst miss, had an amorphous layer at the interface, which the calculation lacks, but it fails without them too. SiGe and interface energies are unchecked. So these values are this method's, and aren't known to be a real contact's.", "properties": {}}, "notes": ["a negative interface energy may mean that the two crystals gain by reacting, or may come from a free chemical potential's being put in the middle of its range. The barrier is that of the arrangements found, and another search could give a different one", "every interface is clean and at 0 K; the search lets the outer 3 to 4 Å of each crystal mix, which for a reactive metal can take up most or all of the contact, as that may be only 11 Å thick", "the search is short and can miss the lowest arrangement, and the barriers have no image lowering or band bending", "the k-mesh is shifted to leave out the zone's centre, so states at a band's very edge aren't sampled; a negative barrier means that the Fermi level lies in the band, and its size is rough", "VASP supplied the band edges' small steps from the k-mesh to the true extrema, and the spin–orbit shift"], "electron_barrier_eV": 0.36, "hole_barrier_eV": 0.76, "hse06_band_gap_eV": 1.12, "interface_energy_J_per_m2": -0.17, "values_are": "means over the cells", "cells_without_a_result": 0, "barrier_standard_error_eV": 0.08, "barrier_standard_error_is": "from the 0.14 eV by which such a contact's cells usually scatter", "chemical_potentials_against_the_elements_eV": {"Si": 0.0, "Ti": -0.86, "Al": -1.73, "N": -1.73}, "cells": [{"contact_face": "(0001)", "contact_strains_percent": [3.4, -0.5], "area_angstrom2": 118.4, "formula": "Al45N60Si126Ti123", "electron_barrier_eV": 0.39, "hole_barrier_eV": 0.72, "interface_energy_J_per_m2": -0.16, "depth_of_the_deepest_atom_whose_bonding_differs_from_the_bulks_angstrom": 4.6, "k_mesh": [4, 4, 1], "largest_force_eV_per_angstrom": 0.172, "relaxation_settled": true, "thickest_mixed_layer_angstrom": 0.7, "contact_atoms": 228, "contact_atoms_over_3.6_angstrom_from_the_semiconductors": 179, "structure_from_the_learned_potential": {"lattice_angstrom": [[7.693, 7.693, 0.0], [-7.693, 7.693, 0.0], [2.463, -0.52, 45.675]], "species": ["Ti", "Ti", "Ti", "Ti", "Ti", "Ti", "Ti", "Ti", "Ti", "Ti", "Ti", "Ti", "Ti", "Ti", "Ti", "N", "N", "N", "N", "N", "N", "N", "N", "N", "N", "N", "N", "N", "N", "N", "Ti", "Ti", "Ti", "Ti", "Ti", "Ti", "Ti", "Ti", "Ti", "Ti", "Ti", "Ti", "Ti", "Ti", "Ti", "Si", "Si", "Si", "Si", "Si", "Si", "Si", "Si", "Si", "Si", "Si", "Ti", "Si", "Si", "Si", "Si", "Si", "Si", "Si", "Si", "Si", "Si", "Si", "Si", "Si", "Si", "Si", "Si", "Si", "Si", "Si", "Si", "Si", "Si", "Si", "Si", "Si", "Si", "Si", "Si", "Si", "Si", "Si", "Si", "Si", "Si", "Si", "Si", "Si", "Si", "Si", "Si", "Si", "Si", "Si", "Si", "Si", "Si", "Si", "Si", "Si", "Si", "Si", "Si", "Si", "Si", "Si", "Si", "Si", "Si", "Si", "Si", "Si", "Si", "Si", "Si", "Si", "Si", "Si", "Si", "Si", "Si", "Si", "Si", "Si", "Si", "Si", "Si", "Si", "Si", "Si", "Si", "Si", "Si", "Si", "Si", "Si", "Si", "Si", "Si", "Si", "Si", "Si", "Si", "Si", "Si", "Si", "Si", "Si", "Si", "Si", "Si", "Si", "Si", "Ti", "Ti", "Si", "Si", "Si", "Si", "Si", "Si", "Si", "Si", "Si", "Si", "Si", "Si", "Si", "Ti", "Ti", "Ti", "Ti", "Ti", "Ti", "Ti", "Ti", "Ti", "Ti", "Ti", "Ti", "Ti", "Ti", "Ti", "N", "N", "N", "N", "N", "N", "N", "N", "N", "N", "N", "N", "N", "N", "N", "Ti", "Ti", "Ti", "Ti", "Ti", "Ti", "Ti", "Ti", "Ti", "Ti", "Ti", "Ti", "Ti", "Ti", "Ti", "Al", "Al", "Al", "Al", "Al", "Al", "Al", "Al", "Al", "Al", "Al", "Al", "Al", "Al", "Al", "Ti", "Ti", "Ti", "Ti", "Ti", "Ti", "Ti", "Ti", "Ti", "Ti", "Ti", "Ti", "Ti", "Ti", "Ti", "N", "N", "N", "N", "N", "N", "N", "N", "N", "N", "N", "N", "N", "N", "N", "Ti", "Ti", "Ti", "Ti", "Ti", "Ti", "Ti", "Ti", "Ti", "Ti", "Ti", "Ti", "Ti", "Ti", "Ti", "Al", "Al", "Al", "Al", "Al", "Al", "Al", "Al", "Al", "Al", "Al", "Al", "Al", "Al", "Al", "Ti", "Ti", "Ti", "Ti", "Ti", "Ti", "Ti", "Ti", "Ti", "Ti", "Ti", "Ti", "Ti", "Ti", "Ti", "N", "N", "N", "N", "N", "N", "N", "N", "N", "N", "N", "N", "N", "N", "N", "Ti", "Ti", "Ti", "Ti", "Ti", "Ti", "Ti", "Ti", "Ti", "Ti", "Ti", "Ti", "Ti", "Ti", "Ti", "Al", "Al", "Al", "Al", "Al", "Al", "Al", "Al", "Al", "Al", "Al", "Al", "Al", "Al", "Al"], "cartesian_positions_angstrom": [[-1.465, 8.672, -13.898], [1.657, 8.682, -13.887], [-4.531, 8.685, -13.878], [3.183, 6.11, -13.863], [4.744, 8.687, -13.864], [-2.989, 6.106, -13.859], [3.148, 11.243, -13.852], [0.101, 11.263, -13.844], [0.097, 6.069, -13.855], [-2.956, 11.25, -13.851], [-1.407, 13.836, -13.83], [1.607, 13.823, -13.83], [-1.432, 3.569, -13.828], [1.644, 3.573, -13.835], [0.109, 0.989, -13.831], [0.096, 9.537, -12.815], [1.672, 6.946, -12.749], [-1.486, 6.937, -12.739], [3.159, 9.545, -12.736], [-2.962, 9.538, -12.741], [-2.997, 4.413, -12.721], [-4.54, 6.976, -12.729], [-1.409, 12.091, -12.708], [4.743, 6.985, -12.712], [1.59, 12.077, -12.693], [3.186, 4.422, -12.705], [-1.421, 1.843, -12.698], [1.655, 1.845, -12.694], [0.098, 4.434, -12.635], [0.096, 14.668, -12.622], [0.088, 7.792, -11.788], [4.767, 5.265, -11.62], [-4.591, 5.219, -11.613], [3.22, 7.836, -11.618], [4.691, 10.386, -11.6], [-3.047, 7.827, -11.605], [-4.487, 10.38, -11.602], [-1.391, 10.346, -11.538], [0.122, 2.731, -11.547], [1.597, 10.341, -11.469], [0.072, 12.943, -11.442], [-6.066, 7.836, -11.514], [6.285, 7.878, -11.471], [-1.54, 5.266, -11.385], [1.697, 5.286, -11.409], [-0.025, 9.09, -9.704], [0.065, 6.529, -9.694], [3.729, 6.325, -9.676], [-3.661, 6.372, -9.673], [-1.441, 3.076, -9.579], [1.785, 3.086, -9.553], [4.435, 8.884, -9.467], [-4.374, 8.846, -9.476], [0.151, 1.196, -9.457], [1.673, 13.324, -9.275], [-1.678, 13.304, -9.238], [3.846, 11.528, -9.056], [-2.172, 9.614, -8.861], [2.111, 9.58, -8.83], [-1.788, 5.847, -8.477], [1.884, 5.893, -8.436], [5.782, 7.616, -7.83], [-5.809, 7.634, -7.84], [-1.942, 11.578, -7.597], [1.838, 11.579, -7.53], [-1.834, 3.846, -7.36], [1.914, 3.879, -7.368], [-1.959, 7.84, -7.296], [1.967, 7.859, -7.242], [-0.01, 0.014, -6.272], [0.036, 3.823, -6.033], [3.8, 11.542, -6.14], [-3.983, 7.68, -6.136], [-3.794, 11.546, -6.13], [3.995, 7.68, -6.121], [-0.007, 7.729, -6.034], [-0.058, 11.531, -6.152], [0.0, 1.923, -4.76], [0.0, 5.77, -4.76], [-3.846, 5.77, -4.76], [-3.846, 9.616, -4.76], [3.846, 5.77, -4.76], [3.846, 9.616, -4.76], [0.0, 9.616, -4.76], [0.0, 13.462, -4.76], [-5.77, 5.77, -3.4], [1.923, 1.923, -3.4], [-1.923, 1.923, -3.4], [-1.923, 5.77, -3.4], [-1.923, 9.616, -3.4], [5.77, 5.77, -3.4], [1.923, 5.77, -3.4], [1.923, 9.616, -3.4], [-5.77, 7.693, -2.04], [1.923, 3.846, -2.04], [-1.923, 3.846, -2.04], [-1.923, 7.693, -2.04], [-1.923, 11.539, -2.04], [5.77, 7.693, -2.04], [1.923, 7.693, -2.04], [1.923, 11.539, -2.04], [3.846, 11.539, -0.68], [-3.846, 7.693, -0.68], [0.0, 0.0, -0.68], [0.0, 3.846, -0.68], [0.0, 7.693, -0.68], [0.0, 11.539, -0.68], [3.846, 3.846, -0.68], [3.846, 7.693, -0.68], [-3.846, 5.77, 0.68], [-3.846, 9.616, 0.68], [0.0, 1.923, 0.68], [0.0, 5.77, 0.68], [0.0, 9.616, 0.68], [0.0, 13.462, 0.68], [3.846, 5.77, 0.68], [3.846, 9.616, 0.68], [-1.923, 1.923, 2.04], [-1.923, 5.77, 2.04], [1.923, 13.462, 2.04], [-5.77, 9.616, 2.04], [1.923, 5.77, 2.04], [1.923, 9.616, 2.04], [-1.923, 9.616, 2.04], [5.77, 5.77, 2.04], [-1.923, 3.846, 3.4], [-1.923, 7.693, 3.4], [-5.77, 7.693, 3.4], [1.923, 3.846, 3.4], [1.923, 7.693, 3.4], [1.923, 11.539, 3.4], [-1.923, 11.539, 3.4], [5.77, 7.693, 3.4], [0.0, 0.0, 4.76], [0.0, 3.846, 4.76], [-3.846, 3.846, 4.76], [-3.846, 7.693, 4.76], [3.846, 3.846, 4.76], [3.846, 7.693, 4.76], [0.0, 7.693, 4.76], [0.0, 11.539, 4.76], [0.025, 1.918, 6.138], [-0.077, 5.77, 6.237], [-3.838, 5.739, 6.191], [-3.848, 9.637, 6.245], [3.913, 5.754, 6.044], [3.89, 9.658, 6.026], [-0.236, 9.62, 6.086], [0.027, 13.418, 6.11], [1.829, 10.192, 6.936], [2.121, 8.175, 8.158], [2.046, 6.009, 7.341], [5.793, 5.818, 7.389], [-1.935, 2.156, 7.425], [1.889, 12.772, 7.381], [-5.816, 9.56, 7.674], [-2.236, 5.716, 7.953], [-1.999, 9.678, 7.882], [5.794, 7.808, 8.523], [2.107, 10.716, 9.354], [0.065, 5.836, 9.021], [-5.271, 8.024, 9.448], [-1.475, 3.614, 9.299], [-1.995, 7.732, 9.333], [-3.665, 10.911, 9.502], [0.918, 3.205, 9.467], [-0.442, 10.761, 9.547], [3.86, 8.474, 9.647], [0.489, 8.392, 9.743], [2.524, 5.192, 9.574], [-1.968, 12.743, 9.582], [-3.675, 4.802, 9.71], [-0.044, 0.741, 9.685], [1.561, 13.367, 9.633], [5.653, 7.352, 11.395], [-3.622, 7.25, 11.462], [-2.067, 9.886, 11.567], [-5.107, 9.882, 11.544], [4.079, 9.954, 11.614], [2.482, 7.296, 11.528], [-0.577, 7.274, 11.656], [-6.634, 7.313, 11.621], [4.112, 4.754, 11.583], [0.959, 9.872, 11.723], [-0.489, 2.228, 11.635], [-2.029, 4.734, 11.668], [1.015, 4.741, 11.636], [-0.403, 12.434, 11.547], [2.581, 12.396, 11.758], [-3.602, 9.007, 12.688], [5.638, 9.027, 12.7], [4.099, 6.483, 12.661], [-0.573, 9.011, 12.798], [-2.095, 6.453, 12.782], [-0.518, 14.162, 12.695], [2.558, 9.014, 12.765], [1.04, 1.344, 12.757], [-5.115, 6.464, 12.796], [-2.036, 11.591, 12.719], [2.571, 3.889, 12.752], [1.007, 6.457, 12.78], [-0.5, 3.901, 12.818], [-3.568, 3.903, 12.866], [1.01, 11.589, 12.854], [-2.097, 8.178, 13.896], [4.112, 8.153, 13.846], [-5.115, 8.188, 13.891], [-3.59, 10.734, 13.883], [7.167, 8.165, 13.872], [5.641, 5.628, 13.845], [-2.043, 3.018, 13.928], [-3.589, 5.626, 13.947], [1.015, 8.16, 13.924], [2.577, 5.612, 13.892], [1.048, 3.041, 13.92], [-0.555, 10.745, 13.929], [-0.514, 5.609, 13.937], [2.561, 10.71, 13.958], [1.005, 13.32, 13.938], [1.045, 4.769, 16.132], [-0.507, 2.181, 16.13], [5.636, 7.322, 16.106], [4.11, 4.769, 16.113], [-0.527, 7.336, 16.136], [-2.047, 4.762, 16.144], [4.113, 9.863, 16.133], [2.581, 7.322, 16.119], [-2.078, 9.896, 16.132], [-3.599, 7.348, 16.137], [2.552, 12.465, 16.147], [1.01, 9.884, 16.142], [-5.112, 9.898, 16.128], [-6.676, 7.343, 16.127], [-0.545, 12.476, 16.126], [2.566, 5.604, 18.35], [1.026, 3.039, 18.351], [7.177, 8.166, 18.353], [-2.056, 13.298, 18.353], [1.024, 8.166, 18.351], [-0.513, 5.605, 18.351], [-2.051, 3.036, 18.352], [4.103, 8.165, 18.354], [-0.519, 10.734, 18.352], [-2.056, 8.171, 18.358], [-3.593, 5.606, 18.354], [2.562, 10.73, 18.348], [-3.593, 10.736, 18.354], [-5.132, 8.171, 18.357], [1.02, 13.3, 18.349], [1.024, 6.455, 19.496], [-0.515, 3.891, 19.495], [5.638, 9.019, 19.497], [4.1, 6.455, 19.498], [-0.516, 9.02, 19.496], [-2.054, 6.455, 19.497], [-3.593, 3.89, 19.493], [2.562, 9.018, 19.494], [-2.055, 11.586, 19.498], [-3.594, 9.021, 19.5], [-5.133, 6.456, 19.496], [1.022, 11.584, 19.493], [2.56, 3.892, 19.497], [1.021, 1.327, 19.497], [-0.518, 14.148, 19.498], [1.022, 4.741, 20.637], [-0.516, 2.176, 20.638], [5.638, 7.305, 20.64], [4.1, 4.741, 20.64], [-0.515, 7.305, 20.638], [-2.054, 4.74, 20.637], [4.099, 9.869, 20.637], [2.561, 7.305, 20.638], [-2.054, 9.87, 20.64], [-3.593, 7.305, 20.64], [2.56, 12.432, 20.636], [1.023, 9.869, 20.636], [-5.132, 9.87, 20.64], [-6.671, 7.304, 20.638], [-0.515, 12.433, 20.638], [2.56, 5.586, 22.862], [1.02, 3.022, 22.862], [7.175, 8.15, 22.862], [-2.055, 13.278, 22.862], [1.022, 8.15, 22.862], [-0.517, 5.586, 22.861], [-2.056, 3.021, 22.861], [4.098, 8.15, 22.862], [-0.516, 10.714, 22.862], [-2.054, 8.15, 22.862], [-3.594, 5.584, 22.861], [2.56, 10.714, 22.861], [-3.594, 10.714, 22.862], [-5.133, 8.15, 22.862], [1.022, 13.278, 22.861], [1.02, 4.74, 25.085], [-0.518, 2.176, 25.086], [5.637, 7.304, 25.087], [4.098, 4.74, 25.086], [-0.518, 7.304, 25.087], [-2.057, 4.74, 25.085], [4.098, 9.868, 25.086], [2.559, 7.304, 25.088], [-2.056, 9.869, 25.086], [-3.594, 7.304, 25.085], [2.559, 12.433, 25.084], [1.021, 9.868, 25.086], [-5.134, 9.869, 25.084], [-6.673, 7.305, 25.085], [-0.517, 12.433, 25.085], [1.02, 6.455, 26.231], [-0.518, 3.89, 26.229], [5.637, 9.02, 26.231], [4.099, 6.455, 26.231], [-0.518, 9.02, 26.231], [-2.057, 6.456, 26.23], [-3.595, 3.891, 26.228], [2.559, 9.019, 26.232], [-2.056, 11.584, 26.229], [-3.595, 9.02, 26.228], [-5.134, 6.457, 26.227], [1.021, 11.584, 26.228], [2.559, 3.89, 26.228], [1.021, 1.327, 26.228], [-0.517, 14.149, 26.23], [2.56, 5.601, 27.372], [1.022, 3.039, 27.373], [7.179, 8.17, 27.375], [-2.052, 13.296, 27.373], [1.02, 8.167, 27.376], [-0.52, 5.602, 27.372], [-2.056, 3.04, 27.373], [4.1, 8.167, 27.375], [-0.517, 10.734, 27.372], [-2.058, 8.169, 27.375], [-3.596, 5.605, 27.371], [2.56, 10.735, 27.37], [-3.595, 10.732, 27.373], [-5.132, 8.17, 27.372], [1.024, 13.299, 27.371], [1.025, 4.746, 29.6], [-0.505, 2.204, 29.6], [5.658, 7.322, 29.59], [4.098, 4.748, 29.6], [-0.531, 7.317, 29.586], [-2.077, 4.76, 29.597], [4.103, 9.898, 29.59], [2.561, 7.304, 29.582], [-2.063, 9.899, 29.597], [-3.608, 7.322, 29.598], [2.562, 12.466, 29.601], [1.017, 9.897, 29.589], [-5.13, 9.893, 29.608], [-6.654, 7.328, 29.6], [-0.494, 12.456, 29.597]]}, "structure_relaxed_in_r2scan": {"lattice_angstrom": [[7.693, 7.693, 0.0], [-7.693, 7.693, 0.0], [2.464, -0.533, 45.718]], "species": ["Ti", "Ti", "Ti", "Ti", "Ti", "Ti", "Ti", "Ti", "Ti", "Ti", "Ti", "Ti", "Ti", "Ti", "Ti", "N", "N", "N", "N", "N", "N", "N", "N", "N", "N", "N", "N", "N", "N", "N", "Ti", "Ti", "Ti", "Ti", "Ti", "Ti", "Ti", "Ti", "Ti", "Ti", "Ti", "Ti", "Ti", "Ti", "Ti", "Si", "Si", "Si", "Si", "Si", "Si", "Si", "Si", "Si", "Si", "Si", "Ti", "Si", "Si", "Si", "Si", "Si", "Si", "Si", "Si", "Si", "Si", "Si", "Si", "Si", "Si", "Si", "Si", "Si", "Si", "Si", "Si", "Si", "Si", "Si", "Si", "Si", "Si", "Si", "Si", "Si", "Si", "Si", "Si", "Si", "Si", "Si", "Si", "Si", "Si", "Si", "Si", "Si", "Si", "Si", "Si", "Si", "Si", "Si", "Si", "Si", "Si", "Si", "Si", "Si", "Si", "Si", "Si", "Si", "Si", "Si", "Si", "Si", "Si", "Si", "Si", "Si", "Si", "Si", "Si", "Si", "Si", "Si", "Si", "Si", "Si", "Si", "Si", "Si", "Si", "Si", "Si", "Si", "Si", "Si", "Si", "Si", "Si", "Si", "Si", "Si", "Si", "Si", "Si", "Si", "Si", "Si", "Si", "Si", "Si", "Si", "Si", "Si", "Si", "Ti", "Ti", "Si", "Si", "Si", "Si", "Si", "Si", "Si", "Si", "Si", "Si", "Si", "Si", "Si", "Ti", "Ti", "Ti", "Ti", "Ti", "Ti", "Ti", "Ti", "Ti", "Ti", "Ti", "Ti", "Ti", "Ti", "Ti", "N", "N", "N", "N", "N", "N", "N", "N", "N", "N", "N", "N", "N", "N", "N", "Ti", "Ti", "Ti", "Ti", "Ti", "Ti", "Ti", "Ti", "Ti", "Ti", "Ti", "Ti", "Ti", "Ti", "Ti", "Al", "Al", "Al", "Al", "Al", "Al", "Al", "Al", "Al", "Al", "Al", "Al", "Al", "Al", "Al", "Ti", "Ti", "Ti", "Ti", "Ti", "Ti", "Ti", "Ti", "Ti", "Ti", "Ti", "Ti", "Ti", "Ti", "Ti", "N", "N", "N", "N", "N", "N", "N", "N", "N", "N", "N", "N", "N", "N", "N", "Ti", "Ti", "Ti", "Ti", "Ti", "Ti", "Ti", "Ti", "Ti", "Ti", "Ti", "Ti", "Ti", "Ti", "Ti", "Al", "Al", "Al", "Al", "Al", "Al", "Al", "Al", "Al", "Al", "Al", "Al", "Al", "Al", "Al", "Ti", "Ti", "Ti", "Ti", "Ti", "Ti", "Ti", "Ti", "Ti", "Ti", "Ti", "Ti", "Ti", "Ti", "Ti", "N", "N", "N", "N", "N", "N", "N", "N", "N", "N", "N", "N", "N", "N", "N", "Ti", "Ti", "Ti", "Ti", "Ti", "Ti", "Ti", "Ti", "Ti", "Ti", "Ti", "Ti", "Ti", "Ti", "Ti", "Al", "Al", "Al", "Al", "Al", "Al", "Al", "Al", "Al", "Al", "Al", "Al", "Al", "Al", "Al"], "cartesian_positions_angstrom": [[-1.468, 8.694, -13.915], [1.656, 8.705, -13.902], [-4.529, 8.709, -13.876], [3.179, 6.125, -13.859], [4.732, 8.701, -13.886], [-2.995, 6.125, -13.856], [3.145, 11.262, -13.861], [0.102, 11.288, -13.854], [0.09, 6.084, -13.865], [-2.963, 11.269, -13.868], [-1.412, 13.853, -13.84], [1.608, 13.847, -13.838], [-1.441, 3.593, -13.846], [1.647, 3.589, -13.834], [0.111, 1.02, -13.835], [0.097, 9.563, -12.825], [1.662, 6.967, -12.751], [-1.478, 6.964, -12.744], [3.163, 9.564, -12.731], [-2.965, 9.555, -12.737], [-3.008, 4.434, -12.72], [-4.533, 6.998, -12.726], [-1.409, 12.108, -12.708], [4.73, 6.998, -12.717], [1.59, 12.096, -12.682], [3.196, 4.438, -12.697], [-1.433, 1.865, -12.717], [1.659, 1.872, -12.688], [0.096, 4.46, -12.644], [0.093, 14.688, -12.632], [0.093, 7.818, -11.788], [4.774, 5.269, -11.605], [-4.614, 5.23, -11.585], [3.212, 7.85, -11.607], [4.694, 10.41, -11.592], [-3.024, 7.844, -11.594], [-4.466, 10.403, -11.557], [-1.388, 10.371, -11.574], [0.102, 2.753, -11.551], [1.614, 10.356, -11.47], [0.074, 12.978, -11.424], [-6.065, 7.86, -11.518], [6.278, 7.898, -11.51], [-1.548, 5.283, -11.386], [1.695, 5.305, -11.413], [-0.039, 9.13, -9.705], [0.05, 6.577, -9.69], [3.717, 6.336, -9.64], [-3.676, 6.408, -9.651], [-1.459, 3.103, -9.596], [1.74, 3.119, -9.561], [4.38, 8.881, -9.468], [-4.358, 8.845, -9.449], [0.111, 1.181, -9.454], [1.661, 13.34, -9.275], [-1.68, 13.315, -9.238], [3.782, 11.517, -9.102], [-2.184, 9.668, -8.868], [2.074, 9.605, -8.805], [-1.791, 5.843, -8.475], [1.844, 5.892, -8.43], [5.765, 7.645, -7.825], [-5.758, 7.638, -7.807], [-1.959, 11.614, -7.58], [1.841, 11.625, -7.485], [-1.854, 3.843, -7.368], [1.895, 3.871, -7.366], [-1.949, 7.864, -7.322], [1.979, 7.868, -7.242], [-0.003, 0.015, -6.286], [0.015, 3.823, -6.033], [3.788, 11.539, -6.13], [-3.957, 7.68, -6.133], [-3.811, 11.546, -6.123], [4.001, 7.682, -6.116], [-0.006, 7.733, -6.048], [-0.072, 11.527, -6.14], [0.0, 1.923, -4.76], [0.0, 5.77, -4.76], [-3.846, 5.77, -4.76], [-3.846, 9.616, -4.76], [3.846, 5.77, -4.76], [3.846, 9.616, -4.76], [0.0, 9.616, -4.76], [0.0, 13.462, -4.76], [-5.77, 5.77, -3.4], [1.923, 1.923, -3.4], [-1.923, 1.923, -3.4], [-1.923, 5.77, -3.4], [-1.923, 9.616, -3.4], [5.77, 5.77, -3.4], [1.923, 5.77, -3.4], [1.923, 9.616, -3.4], [-5.77, 7.693, -2.04], [1.923, 3.846, -2.04], [-1.923, 3.846, -2.04], [-1.923, 7.693, -2.04], [-1.923, 11.539, -2.04], [5.77, 7.693, -2.04], [1.923, 7.693, -2.04], [1.923, 11.539, -2.04], [3.846, 11.539, -0.68], [-3.846, 7.693, -0.68], [0.0, 0.0, -0.68], [0.0, 3.846, -0.68], [0.0, 7.693, -0.68], [0.0, 11.539, -0.68], [3.846, 3.846, -0.68], [3.846, 7.693, -0.68], [-3.846, 5.77, 0.68], [-3.846, 9.616, 0.68], [0.0, 1.923, 0.68], [0.0, 5.77, 0.68], [0.0, 9.616, 0.68], [0.0, 13.462, 0.68], [3.846, 5.77, 0.68], [3.846, 9.616, 0.68], [-1.923, 1.923, 2.04], [-1.923, 5.77, 2.04], [1.923, 13.462, 2.04], [-5.77, 9.616, 2.04], [1.923, 5.77, 2.04], [1.923, 9.616, 2.04], [-1.923, 9.616, 2.04], [5.77, 5.77, 2.04], [-1.923, 3.846, 3.4], [-1.923, 7.693, 3.4], [-5.77, 7.693, 3.4], [1.923, 3.846, 3.4], [1.923, 7.693, 3.4], [1.923, 11.539, 3.4], [-1.923, 11.539, 3.4], [5.77, 7.693, 3.4], [0.0, 0.0, 4.76], [0.0, 3.846, 4.76], [-3.846, 3.846, 4.76], [-3.846, 7.693, 4.76], [3.846, 3.846, 4.76], [3.846, 7.693, 4.76], [0.0, 7.693, 4.76], [0.0, 11.539, 4.76], [0.015, 1.923, 6.142], [-0.057, 5.766, 6.198], [-3.822, 5.76, 6.15], [-3.836, 9.626, 6.265], [3.917, 5.75, 6.052], [3.864, 9.664, 6.048], [-0.242, 9.616, 6.091], [0.076, 13.418, 6.118], [1.793, 10.187, 6.997], [2.126, 8.139, 8.164], [2.04, 5.958, 7.361], [5.817, 5.803, 7.385], [-1.949, 2.163, 7.444], [1.967, 12.783, 7.41], [-5.825, 9.58, 7.692], [-2.08, 5.73, 7.741], [-1.97, 9.62, 7.89], [5.773, 7.796, 8.519], [2.331, 10.83, 9.338], [0.042, 5.786, 9.084], [-5.301, 7.963, 9.426], [-1.6, 3.712, 9.25], [-2.003, 7.63, 9.339], [-3.682, 10.865, 9.471], [0.843, 3.193, 9.466], [-0.28, 10.77, 9.508], [3.849, 8.47, 9.664], [0.5, 8.392, 9.737], [2.531, 5.187, 9.596], [-1.946, 12.688, 9.568], [-3.658, 5.107, 9.674], [-0.056, 0.735, 9.671], [1.474, 13.341, 9.65], [5.661, 7.355, 11.393], [-3.6, 7.255, 11.473], [-2.041, 9.89, 11.549], [-5.111, 9.881, 11.551], [4.072, 9.926, 11.64], [2.49, 7.272, 11.546], [-0.571, 7.287, 11.641], [-6.643, 7.298, 11.626], [4.112, 4.756, 11.57], [1.012, 9.888, 11.699], [-0.496, 2.222, 11.618], [-2.046, 4.747, 11.619], [1.007, 4.743, 11.623], [-0.399, 12.432, 11.542], [2.589, 12.402, 11.72], [-3.594, 9.023, 12.678], [5.637, 9.026, 12.711], [4.107, 6.483, 12.668], [-0.538, 9.022, 12.786], [-2.086, 6.459, 12.776], [-0.513, 14.162, 12.708], [2.565, 9.009, 12.772], [1.03, 1.348, 12.754], [-5.112, 6.465, 12.799], [-2.034, 11.59, 12.72], [2.572, 3.895, 12.752], [0.996, 6.457, 12.779], [-0.496, 3.906, 12.794], [-3.57, 3.906, 12.838], [1.029, 11.593, 12.837], [-2.085, 8.196, 13.892], [4.117, 8.152, 13.864], [-5.111, 8.196, 13.879], [-3.585, 10.744, 13.867], [7.166, 8.176, 13.868], [5.643, 5.63, 13.842], [-2.043, 3.034, 13.924], [-3.584, 5.629, 13.937], [1.022, 8.165, 13.929], [2.575, 5.62, 13.892], [1.04, 3.045, 13.923], [-0.54, 10.751, 13.922], [-0.524, 5.612, 13.923], [2.575, 10.72, 13.967], [1.009, 13.318, 13.94], [1.034, 4.804, 16.129], [-0.513, 2.218, 16.13], [5.641, 7.343, 16.107], [4.115, 4.794, 16.11], [-0.536, 7.36, 16.132], [-2.051, 4.78, 16.141], [4.122, 9.892, 16.137], [2.586, 7.354, 16.12], [-2.067, 9.922, 16.129], [-3.6, 7.365, 16.132], [2.557, 12.488, 16.145], [1.009, 9.921, 16.14], [-5.107, 9.926, 16.125], [-6.668, 7.375, 16.122], [-0.538, 12.497, 16.126], [2.565, 5.607, 18.349], [1.024, 3.043, 18.347], [7.177, 8.171, 18.353], [-2.056, 13.302, 18.355], [1.024, 8.17, 18.347], [-0.514, 5.608, 18.355], [-2.051, 3.042, 18.355], [4.103, 8.17, 18.354], [-0.517, 10.737, 18.351], [-2.055, 8.174, 18.358], [-3.592, 5.609, 18.357], [2.564, 10.734, 18.349], [-3.592, 10.738, 18.354], [-5.133, 8.174, 18.356], [1.02, 13.302, 18.349], [1.025, 6.463, 19.504], [-0.513, 3.899, 19.505], [5.64, 9.028, 19.506], [4.1, 6.463, 19.506], [-0.513, 9.028, 19.504], [-2.053, 6.464, 19.506], [-3.592, 3.899, 19.506], [2.563, 9.026, 19.502], [-2.054, 11.594, 19.505], [-3.593, 9.029, 19.505], [-5.132, 6.464, 19.505], [1.024, 11.593, 19.502], [2.562, 3.9, 19.504], [1.022, 1.336, 19.504], [-0.516, 14.156, 19.504], [1.025, 4.756, 20.657], [-0.514, 2.191, 20.659], [5.639, 7.321, 20.66], [4.101, 4.757, 20.66], [-0.514, 7.321, 20.66], [-2.054, 4.757, 20.66], [4.1, 9.884, 20.66], [2.561, 7.32, 20.657], [-2.054, 9.886, 20.658], [-3.592, 7.321, 20.662], [2.561, 12.45, 20.659], [1.024, 9.884, 20.655], [-5.132, 9.885, 20.658], [-6.671, 7.32, 20.66], [-0.515, 12.45, 20.659], [2.56, 5.568, 22.877], [1.024, 3.007, 22.878], [7.178, 8.135, 22.879], [-2.053, 13.262, 22.877], [1.024, 8.134, 22.877], [-0.513, 5.57, 22.877], [-2.053, 3.005, 22.878], [4.099, 8.133, 22.878], [-0.515, 10.699, 22.876], [-2.052, 8.135, 22.879], [-3.592, 5.57, 22.877], [2.56, 10.698, 22.877], [-3.592, 10.699, 22.878], [-5.132, 8.134, 22.878], [1.022, 13.263, 22.877], [1.023, 4.755, 25.097], [-0.515, 2.19, 25.098], [5.639, 7.318, 25.099], [4.101, 4.755, 25.096], [-0.515, 7.318, 25.098], [-2.054, 4.754, 25.094], [4.1, 9.883, 25.096], [2.561, 7.317, 25.097], [-2.054, 9.884, 25.097], [-3.592, 7.319, 25.095], [2.562, 12.448, 25.094], [1.023, 9.883, 25.097], [-5.131, 9.884, 25.098], [-6.67, 7.319, 25.097], [-0.516, 12.447, 25.094], [1.022, 6.461, 26.254], [-0.515, 3.896, 26.25], [5.639, 9.025, 26.252], [4.101, 6.461, 26.253], [-0.516, 9.025, 26.253], [-2.054, 6.463, 26.251], [-3.592, 3.898, 26.25], [2.562, 9.025, 26.25], [-2.054, 11.589, 26.251], [-3.592, 9.026, 26.25], [-5.131, 6.463, 26.251], [1.023, 11.591, 26.25], [2.562, 3.895, 26.252], [1.024, 1.332, 26.252], [-0.515, 14.155, 26.252], [2.562, 5.603, 27.403], [1.024, 3.039, 27.406], [7.179, 8.17, 27.407], [-2.052, 13.295, 27.404], [1.023, 8.168, 27.407], [-0.518, 5.602, 27.404], [-2.053, 3.042, 27.403], [4.1, 8.168, 27.405], [-0.515, 10.735, 27.404], [-2.056, 8.171, 27.404], [-3.593, 5.607, 27.398], [2.562, 10.736, 27.399], [-3.592, 10.733, 27.404], [-5.129, 8.17, 27.405], [1.024, 13.301, 27.399], [1.014, 4.775, 29.633], [-0.516, 2.237, 29.633], [5.652, 7.345, 29.62], [4.104, 4.77, 29.634], [-0.536, 7.341, 29.618], [-2.075, 4.788, 29.634], [4.095, 9.925, 29.621], [2.56, 7.335, 29.618], [-2.057, 9.928, 29.633], [-3.605, 7.354, 29.633], [2.565, 12.484, 29.629], [1.029, 9.926, 29.62], [-5.125, 9.921, 29.643], [-6.646, 7.359, 29.632], [-0.499, 12.484, 29.632]]}}, {"contact_face": "(0001)", "contact_strains_percent": [5.5, 1.5], "area_angstrom2": 74.0, "formula": "Al27N36Si77Ti74", "electron_barrier_eV": 0.25, "hole_barrier_eV": 0.87, "interface_energy_J_per_m2": 0.01, "rough_electron_barriers_at_the_semiconductors_upper_and_lower_faces_from_the_field_in_its_middle_eV": [0.32, 0.18], "depth_of_the_deepest_atom_whose_bonding_differs_from_the_bulks_angstrom": 5.5, "k_mesh": [6, 2, 1], "largest_force_eV_per_angstrom": 0.044, "relaxation_settled": true, "thickest_mixed_layer_angstrom": 0.9, "contact_atoms": 137, "contact_atoms_over_3.6_angstrom_from_the_semiconductors": 101, "structure_from_the_learned_potential": {"lattice_angstrom": [[3.846, 3.846, 0.0], [-11.539, 7.693, 0.0], [-1.729, -2.077, 45.15]], "species": ["Ti", "Ti", "Ti", "Ti", "Ti", "Ti", "Ti", "Ti", "Ti", "N", "N", "N", "N", "N", "N", "N", "N", "N", "Ti", "Ti", "Ti", "Ti", "Ti", "Ti", "Ti", "Ti", "Ti", "Si", "Si", "Si", "Si", "Si", "Ti", "Si", "Si", "Si", "Si", "Si", "Si", "Si", "Si", "Si", "Si", "Si", "Si", "Si", "Si", "Si", "Si", "Si", "Si", "Si", "Si", "Si", "Si", "Si", "Si", "Si", "Si", "Si", "Si", "Si", "Si", "Si", "Si", "Si", "Si", "Si", "Si", "Si", "Si", "Si", "Si", "Si", "Si", "Si", "Si", "Si", "Si", "Si", "Si", "Si", "Si", "Si", "Si", "Si", "Si", "Si", "Si", "Si", "Si", "Si", "Si", "Si", "Si", "Si", "Si", "Si", "Ti", "Si", "Si", "Si", "Si", "Si", "Si", "Si", "Ti", "Ti", "Ti", "Ti", "Ti", "Ti", "Ti", "Ti", "Ti", "N", "N", "N", "N", "N", "N", "N", "N", "N", "Ti", "Ti", "Ti", "Ti", "Ti", "Ti", "Ti", "Ti", "Ti", "Al", "Al", "Al", "Al", "Al", "Al", "Al", "Al", "Al", "Ti", "Ti", "Ti", "Ti", "Ti", "Ti", "Ti", "Ti", "Ti", "N", "N", "N", "N", "N", "N", "N", "N", "N", "Ti", "Ti", "Ti", "Ti", "Ti", "Ti", "Ti", "Ti", "Ti", "Al", "Al", "Al", "Al", "Al", "Al", "Al", "Al", "Al", "Ti", "Ti", "Ti", "Ti", "Ti", "Ti", "Ti", "Ti", "Ti", "N", "N", "N", "N", "N", "N", "N", "N", "N", "Ti", "Ti", "Ti", "Ti", "Ti", "Ti", "Ti", "Ti", "Ti", "Al", "Al", "Al", "Al", "Al", "Al", "Al", "Al", "Al"], "cartesian_positions_angstrom": [[-8.846, 6.313, -14.293], [-5.824, 7.154, -14.28], [-7.99, 9.322, -14.268], [-1.576, 2.888, -14.255], [-0.711, 5.899, -14.251], [0.591, 0.763, -14.253], [1.456, 3.737, -14.242], [-2.823, 8.0, -14.242], [-3.704, 5.038, -14.22], [-7.137, 5.866, -13.237], [0.165, 2.438, -13.193], [-6.255, 8.899, -13.201], [1.02, 5.47, -13.162], [-9.268, 8.035, -13.144], [-1.993, 4.617, -13.124], [3.15, 3.327, -13.123], [-4.122, 6.737, -13.12], [-4.98, 3.765, -13.087], [-7.535, 7.613, -12.148], [-0.249, 4.152, -12.121], [-4.57, 8.455, -12.064], [-6.722, 10.59, -12.021], [-3.298, 3.332, -12.0], [-1.109, 1.198, -11.979], [-2.404, 6.284, -11.952], [-5.484, 5.499, -11.944], [1.857, 2.021, -11.853], [-7.652, 9.056, -10.139], [-7.537, 6.106, -10.141], [-0.1, 2.712, -10.09], [-3.775, 5.158, -10.081], [-0.165, 5.587, -10.062], [0.004, 0.084, -9.408], [-5.672, 9.63, -8.958], [1.914, 1.984, -8.94], [-2.004, 1.942, -8.889], [-5.675, 5.738, -8.822], [-2.008, 5.768, -8.709], [-9.622, 7.716, -7.53], [-5.707, 7.725, -7.53], [1.96, 3.867, -7.479], [-1.944, 3.807, -7.437], [-1.971, 7.71, -7.421], [-7.668, 11.54, -6.115], [-3.869, 7.707, -6.085], [-7.663, 7.699, -6.178], [0.006, 3.841, -6.132], [-3.868, 3.836, -6.099], [0.0, 1.923, -4.76], [-7.693, 5.77, -4.76], [-7.693, 9.616, -4.76], [0.0, 5.77, -4.76], [-3.846, 5.77, -4.76], [-5.77, 9.616, -3.4], [-1.923, 5.77, -3.4], [-5.77, 5.77, -3.4], [1.923, 1.923, -3.4], [-1.923, 1.923, -3.4], [-9.616, 7.693, -2.04], [-1.923, 7.693, -2.04], [-5.77, 7.693, -2.04], [1.923, 3.846, -2.04], [-1.923, 3.846, -2.04], [-3.846, 7.693, -0.68], [0.0, 3.846, -0.68], [-3.846, 3.846, -0.68], [-7.693, 7.693, -0.68], [3.846, 3.846, -0.68], [-7.693, 5.77, 0.68], [0.0, 5.77, 0.68], [-3.846, 5.77, 0.68], [-7.693, 9.616, 0.68], [0.0, 1.923, 0.68], [-1.923, 5.77, 2.04], [-9.616, 9.616, 2.04], [-1.923, 1.923, 2.04], [-5.77, 5.77, 2.04], [-5.77, 9.616, 2.04], [-1.923, 7.693, 3.4], [1.923, 3.846, 3.4], [-1.923, 3.846, 3.4], [-5.77, 7.693, 3.4], [-9.616, 7.693, 3.4], [0.0, 3.846, 4.76], [-7.693, 7.693, 4.76], [3.846, 3.846, 4.76], [-3.846, 3.846, 4.76], [-3.846, 7.693, 4.76], [-0.029, 5.742, 6.125], [-7.607, 9.613, 6.097], [-0.093, 1.953, 6.086], [-3.85, 5.756, 6.12], [-7.66, 5.774, 6.165], [-9.61, 9.527, 7.323], [-1.935, 5.762, 7.506], [-5.729, 9.49, 7.618], [-5.731, 5.81, 7.59], [-2.034, 1.881, 7.657], [-0.068, 3.722, 8.153], [-9.527, 7.65, 8.838], [-5.747, 3.816, 8.859], [-4.57, 7.528, 8.898], [-2.611, 3.923, 8.904], [-7.056, 7.872, 8.958], [2.341, 3.528, 8.948], [0.064, 1.517, 9.132], [-1.968, 2.105, 10.814], [-5.482, 9.315, 10.794], [-1.187, 5.079, 10.852], [-6.208, 6.403, 10.871], [-4.147, 4.234, 10.909], [-11.384, 7.655, 10.962], [-8.386, 8.494, 10.998], [0.982, 2.959, 11.021], [-3.288, 7.266, 11.008], [-3.714, 2.532, 11.983], [-0.757, 3.39, 12.035], [-7.976, 6.793, 12.046], [-2.86, 5.521, 12.038], [-7.116, 9.786, 12.077], [2.277, 4.266, 12.098], [-5.013, 7.673, 12.095], [-5.844, 4.686, 12.09], [-10.121, 8.94, 12.124], [0.537, 4.692, 13.141], [-2.443, 3.808, 13.139], [-7.565, 5.121, 13.161], [-1.57, 6.791, 13.158], [-9.69, 7.21, 13.187], [-4.571, 5.941, 13.176], [-0.319, 1.682, 13.193], [-6.693, 8.085, 13.191], [-8.839, 10.228, 13.207], [-2.033, 2.102, 15.374], [0.969, 2.97, 15.384], [-4.144, 4.222, 15.374], [-1.16, 5.085, 15.369], [-6.287, 6.364, 15.384], [-3.282, 7.227, 15.381], [-8.421, 8.498, 15.391], [-5.423, 9.36, 15.387], [-11.409, 7.652, 15.39], [0.553, 4.666, 17.59], [-0.301, 1.675, 17.588], [-1.58, 6.8, 17.587], [-2.437, 3.809, 17.59], [-7.562, 5.09, 17.592], [-4.57, 5.945, 17.587], [-9.7, 7.228, 17.593], [-6.708, 8.082, 17.592], [-8.847, 10.221, 17.589], [-3.718, 2.531, 18.708], [-0.727, 3.386, 18.707], [-5.853, 4.667, 18.706], [-2.863, 5.522, 18.706], [-7.991, 6.804, 18.709], [-4.998, 7.658, 18.707], [-10.13, 8.942, 18.706], [-7.138, 9.796, 18.708], [2.264, 4.241, 18.706], [-2.006, 2.104, 19.827], [0.984, 2.958, 19.826], [-4.144, 4.24, 19.827], [-1.152, 5.096, 19.827], [-6.279, 6.376, 19.827], [-3.288, 7.231, 19.827], [-8.418, 8.514, 19.828], [-5.425, 9.368, 19.828], [-11.41, 7.66, 19.827], [0.568, 4.678, 22.033], [-0.288, 1.687, 22.032], [-1.569, 6.814, 22.032], [-2.423, 3.823, 22.033], [-7.552, 5.104, 22.032], [-4.56, 5.959, 22.032], [-9.69, 7.242, 22.032], [-6.698, 8.096, 22.032], [-8.836, 10.234, 22.032], [-2.004, 2.105, 24.239], [0.987, 2.961, 24.239], [-4.14, 4.241, 24.238], [-1.148, 5.096, 24.239], [-6.278, 6.377, 24.239], [-3.286, 7.233, 24.238], [-8.415, 8.515, 24.237], [-5.423, 9.369, 24.238], [-11.408, 7.661, 24.238], [-3.714, 2.532, 25.358], [-0.723, 3.388, 25.359], [-5.851, 4.668, 25.356], [-2.859, 5.522, 25.356], [-7.989, 6.804, 25.357], [-4.997, 7.659, 25.358], [-10.127, 8.944, 25.355], [-7.135, 9.796, 25.356], [2.267, 4.243, 25.358], [0.559, 4.669, 26.479], [-0.296, 1.677, 26.475], [-1.577, 6.802, 26.472], [-2.432, 3.813, 26.479], [-7.56, 5.092, 26.476], [-4.568, 5.945, 26.474], [-9.7, 7.231, 26.471], [-6.707, 8.085, 26.475], [-8.845, 10.224, 26.473], [-2.007, 2.102, 28.686], [0.98, 2.946, 28.686], [-4.15, 4.222, 28.69], [-1.163, 5.096, 28.692], [-6.277, 6.354, 28.674], [-3.281, 7.208, 28.684], [-8.439, 8.512, 28.673], [-5.432, 9.372, 28.67], [-11.415, 7.653, 28.681]]}, "structure_relaxed_in_r2scan": {"lattice_angstrom": [[3.846, 3.846, 0.0], [-11.539, 7.693, 0.0], [-1.724, -2.071, 45.182]], "species": ["Ti", "Ti", "Ti", "Ti", "Ti", "Ti", "Ti", "Ti", "Ti", "N", "N", "N", "N", "N", "N", "N", "N", "N", "Ti", "Ti", "Ti", "Ti", "Ti", "Ti", "Ti", "Ti", "Ti", "Si", "Si", "Si", "Si", "Si", "Ti", "Si", "Si", "Si", "Si", "Si", "Si", "Si", "Si", "Si", "Si", "Si", "Si", "Si", "Si", "Si", "Si", "Si", "Si", "Si", "Si", "Si", "Si", "Si", "Si", "Si", "Si", "Si", "Si", "Si", "Si", "Si", "Si", "Si", "Si", "Si", "Si", "Si", "Si", "Si", "Si", "Si", "Si", "Si", "Si", "Si", "Si", "Si", "Si", "Si", "Si", "Si", "Si", "Si", "Si", "Si", "Si", "Si", "Si", "Si", "Si", "Si", "Si", "Si", "Si", "Si", "Ti", "Si", "Si", "Si", "Si", "Si", "Si", "Si", "Ti", "Ti", "Ti", "Ti", "Ti", "Ti", "Ti", "Ti", "Ti", "N", "N", "N", "N", "N", "N", "N", "N", "N", "Ti", "Ti", "Ti", "Ti", "Ti", "Ti", "Ti", "Ti", "Ti", "Al", "Al", "Al", "Al", "Al", "Al", "Al", "Al", "Al", "Ti", "Ti", "Ti", "Ti", "Ti", "Ti", "Ti", "Ti", "Ti", "N", "N", "N", "N", "N", "N", "N", "N", "N", "Ti", "Ti", "Ti", "Ti", "Ti", "Ti", "Ti", "Ti", "Ti", "Al", "Al", "Al", "Al", "Al", "Al", "Al", "Al", "Al", "Ti", "Ti", "Ti", "Ti", "Ti", "Ti", "Ti", "Ti", "Ti", "N", "N", "N", "N", "N", "N", "N", "N", "N", "Ti", "Ti", "Ti", "Ti", "Ti", "Ti", "Ti", "Ti", "Ti", "Al", "Al", "Al", "Al", "Al", "Al", "Al", "Al", "Al"], "cartesian_positions_angstrom": [[-8.855, 6.318, -14.295], [-5.819, 7.156, -14.283], [-8.002, 9.337, -14.263], [-1.585, 2.881, -14.252], [-0.715, 5.906, -14.245], [0.584, 0.77, -14.239], [1.458, 3.731, -14.237], [-2.829, 8.005, -14.237], [-3.708, 5.039, -14.214], [-7.149, 5.861, -13.221], [0.155, 2.426, -13.162], [-6.273, 8.899, -13.192], [1.015, 5.454, -13.134], [-9.274, 8.038, -13.121], [-1.994, 4.615, -13.115], [3.148, 3.32, -13.084], [-4.132, 6.737, -13.097], [-4.987, 3.765, -13.058], [-7.545, 7.606, -12.155], [-0.267, 4.153, -12.108], [-4.594, 8.464, -12.051], [-6.707, 10.574, -11.977], [-3.286, 3.319, -11.991], [-1.115, 1.188, -11.935], [-2.418, 6.272, -11.942], [-5.495, 5.511, -11.95], [1.851, 2.016, -11.806], [-7.664, 9.002, -10.104], [-7.522, 6.153, -10.112], [-0.085, 2.764, -10.058], [-3.785, 5.085, -10.07], [-0.167, 5.606, -10.034], [0.008, 0.094, -9.411], [-5.681, 9.619, -8.957], [1.908, 1.991, -8.956], [-1.986, 1.947, -8.878], [-5.658, 5.733, -8.822], [-2.038, 5.786, -8.713], [-9.611, 7.707, -7.524], [-5.695, 7.717, -7.526], [1.933, 3.876, -7.472], [-1.954, 3.823, -7.441], [-1.984, 7.722, -7.416], [-7.673, 11.542, -6.128], [-3.87, 7.705, -6.072], [-7.655, 7.696, -6.176], [-0.008, 3.837, -6.124], [-3.878, 3.838, -6.1], [0.0, 1.923, -4.76], [-7.693, 5.77, -4.76], [-7.693, 9.616, -4.76], [0.0, 5.77, -4.76], [-3.846, 5.77, -4.76], [-5.77, 9.616, -3.4], [-1.923, 5.77, -3.4], [-5.77, 5.77, -3.4], [1.923, 1.923, -3.4], [-1.923, 1.923, -3.4], [-9.616, 7.693, -2.04], [-1.923, 7.693, -2.04], [-5.77, 7.693, -2.04], [1.923, 3.846, -2.04], [-1.923, 3.846, -2.04], [-3.846, 7.693, -0.68], [0.0, 3.846, -0.68], [-3.846, 3.846, -0.68], [-7.693, 7.693, -0.68], [3.846, 3.846, -0.68], [-7.693, 5.77, 0.68], [0.0, 5.77, 0.68], [-3.846, 5.77, 0.68], [-7.693, 9.616, 0.68], [0.0, 1.923, 0.68], [-1.923, 5.77, 2.04], [-9.616, 9.616, 2.04], [-1.923, 1.923, 2.04], [-5.77, 5.77, 2.04], [-5.77, 9.616, 2.04], [-1.923, 7.693, 3.4], [1.923, 3.846, 3.4], [-1.923, 3.846, 3.4], [-5.77, 7.693, 3.4], [-9.616, 7.693, 3.4], [0.0, 3.846, 4.76], [-7.693, 7.693, 4.76], [3.846, 3.846, 4.76], [-3.846, 3.846, 4.76], [-3.846, 7.693, 4.76], [-0.007, 5.746, 6.121], [-7.601, 9.619, 6.103], [-0.089, 1.948, 6.083], [-3.851, 5.751, 6.128], [-7.664, 5.785, 6.17], [-9.616, 9.523, 7.309], [-1.916, 5.761, 7.504], [-5.725, 9.465, 7.604], [-5.734, 5.881, 7.572], [-2.018, 1.895, 7.716], [-0.037, 3.756, 8.208], [-9.551, 7.649, 8.821], [-5.737, 3.853, 8.827], [-4.511, 7.575, 8.849], [-2.669, 3.934, 8.886], [-7.09, 7.878, 8.927], [2.333, 3.536, 8.973], [0.074, 1.522, 9.122], [-1.986, 2.069, 10.762], [-5.494, 9.317, 10.745], [-1.194, 5.058, 10.829], [-6.242, 6.391, 10.844], [-4.156, 4.227, 10.905], [-11.401, 7.65, 10.951], [-8.409, 8.502, 10.99], [0.96, 2.953, 11.027], [-3.278, 7.251, 10.978], [-3.728, 2.524, 11.962], [-0.769, 3.394, 12.023], [-7.981, 6.791, 12.028], [-2.864, 5.515, 12.021], [-7.124, 9.769, 12.06], [2.26, 4.252, 12.093], [-5.022, 7.671, 12.053], [-5.86, 4.682, 12.061], [-10.136, 8.94, 12.109], [0.534, 4.705, 13.14], [-2.444, 3.803, 13.132], [-7.572, 5.122, 13.151], [-1.579, 6.793, 13.152], [-9.696, 7.203, 13.171], [-4.583, 5.941, 13.158], [-0.335, 1.68, 13.189], [-6.686, 8.089, 13.178], [-8.846, 10.226, 13.206], [-2.058, 2.087, 15.368], [0.946, 2.964, 15.373], [-4.168, 4.21, 15.364], [-1.191, 5.063, 15.36], [-6.308, 6.344, 15.372], [-3.316, 7.215, 15.365], [-8.442, 8.476, 15.381], [-5.441, 9.342, 15.378], [-11.425, 7.642, 15.38], [0.55, 4.673, 17.585], [-0.304, 1.681, 17.577], [-1.583, 6.807, 17.578], [-2.44, 3.816, 17.581], [-7.563, 5.095, 17.585], [-4.573, 5.952, 17.58], [-9.703, 7.232, 17.588], [-6.71, 8.086, 17.585], [-8.852, 10.226, 17.583], [-3.725, 2.532, 18.708], [-0.733, 3.386, 18.708], [-5.857, 4.666, 18.71], [-2.868, 5.522, 18.707], [-7.995, 6.802, 18.711], [-5.003, 7.657, 18.708], [-10.136, 8.942, 18.708], [-7.144, 9.795, 18.709], [2.258, 4.241, 18.707], [-2.018, 2.1, 19.836], [0.973, 2.954, 19.836], [-4.154, 4.236, 19.837], [-1.164, 5.092, 19.838], [-6.29, 6.372, 19.838], [-3.299, 7.226, 19.837], [-8.428, 8.51, 19.837], [-5.436, 9.364, 19.836], [-11.422, 7.657, 19.836], [0.574, 4.691, 22.044], [-0.282, 1.698, 22.044], [-1.561, 6.826, 22.044], [-2.417, 3.835, 22.045], [-7.546, 5.115, 22.044], [-4.552, 5.97, 22.044], [-9.685, 7.255, 22.043], [-6.691, 8.108, 22.044], [-8.829, 10.246, 22.043], [-2.015, 2.101, 24.252], [0.977, 2.956, 24.251], [-4.15, 4.236, 24.252], [-1.159, 5.091, 24.252], [-6.287, 6.372, 24.25], [-3.295, 7.226, 24.25], [-8.425, 8.51, 24.25], [-5.433, 9.364, 24.25], [-11.417, 7.657, 24.252], [-3.718, 2.53, 25.382], [-0.728, 3.388, 25.382], [-5.855, 4.667, 25.378], [-2.862, 5.522, 25.38], [-7.992, 6.803, 25.379], [-5.001, 7.658, 25.379], [-10.131, 8.943, 25.378], [-7.139, 9.795, 25.378], [2.262, 4.243, 25.379], [0.56, 4.673, 26.512], [-0.298, 1.681, 26.505], [-1.578, 6.808, 26.506], [-2.433, 3.817, 26.512], [-7.56, 5.097, 26.508], [-4.568, 5.95, 26.505], [-9.7, 7.235, 26.502], [-6.708, 8.089, 26.507], [-8.846, 10.228, 26.502], [-2.017, 2.086, 28.73], [0.962, 2.928, 28.724], [-4.18, 4.21, 28.724], [-1.185, 5.089, 28.725], [-6.286, 6.348, 28.709], [-3.306, 7.193, 28.718], [-8.462, 8.51, 28.708], [-5.448, 9.357, 28.708], [-11.446, 7.643, 28.716]]}}, {"contact_face": "(0001)", "contact_strains_percent": [1.6, -5.1], "area_angstrom2": 88.8, "formula": "Al24N36Si97Ti75", "electron_barrier_eV": 0.43, "hole_barrier_eV": 0.69, "interface_energy_J_per_m2": -0.38, "rough_electron_barriers_at_the_semiconductors_upper_and_lower_faces_from_the_field_in_its_middle_eV": [0.37, 0.49], "depth_of_the_deepest_atom_whose_bonding_differs_from_the_bulks_angstrom": 5.4, "k_mesh": [4, 4, 1], "largest_force_eV_per_angstrom": 0.055, "relaxation_settled": true, "thickest_mixed_layer_angstrom": 0.6, "contact_atoms": 135, "contact_atoms_over_3.6_angstrom_from_the_semiconductors": 92, "structure_from_the_learned_potential": {"lattice_angstrom": [[3.846, 7.693, 0.0], [-7.693, 7.693, 0.0], [-2.414, 1.5, 40.026]], "species": ["Ti", "Ti", "Ti", "Ti", "Ti", "Ti", "Ti", "Ti", "Ti", "Ti", "Ti", "Ti", "N", "N", "N", "N", "N", "N", "N", "N", "N", "N", "N", "N", "Ti", "Ti", "Ti", "Ti", "Ti", "Ti", "Ti", "Ti", "Ti", "Ti", "Ti", "Ti", "Si", "Si", "Si", "Si", "Si", "Si", "Si", "Si", "Si", "Si", "Ti", "Si", "Si", "Si", "Si", "Si", "Si", "Si", "Si", "Si", "Si", "Si", "Si", "Si", "Si", "Si", "Si", "Si", "Si", "Si", "Si", "Si", "Si", "Si", "Si", "Si", "Si", "Si", "Si", "Si", "Si", "Si", "Si", "Si", "Si", "Si", "Si", "Si", "Si", "Si", "Si", "Si", "Si", "Si", "Si", "Si", "Si", "Si", "Si", "Si", "Si", "Si", "Si", "Si", "Si", "Si", "Si", "Si", "Si", "Si", "Si", "Si", "Si", "Si", "Si", "Si", "Si", "Si", "Si", "Si", "Si", "Si", "Si", "Si", "Si", "Si", "Si", "Si", "Si", "Ti", "Ti", "Si", "Si", "Si", "Si", "Si", "Si", "Si", "Si", "Si", "Ti", "Ti", "Ti", "Ti", "Ti", "Ti", "Ti", "Ti", "Ti", "Ti", "Ti", "Ti", "N", "N", "N", "N", "N", "N", "N", "N", "N", "N", "N", "N", "Ti", "Ti", "Ti", "Ti", "Ti", "Ti", "Ti", "Ti", "Ti", "Ti", "Ti", "Ti", "Al", "Al", "Al", "Al", "Al", "Al", "Al", "Al", "Al", "Al", "Al", "Al", "Ti", "Ti", "Ti", "Ti", "Ti", "Ti", "Ti", "Ti", "Ti", "Ti", "Ti", "Ti", "N", "N", "N", "N", "N", "N", "N", "N", "N", "N", "N", "N", "Ti", "Ti", "Ti", "Ti", "Ti", "Ti", "Ti", "Ti", "Ti", "Ti", "Ti", "Ti", "Al", "Al", "Al", "Al", "Al", "Al", "Al", "Al", "Al", "Al", "Al", "Al"], "cartesian_positions_angstrom": [[-0.214, 9.447, -13.738], [1.396, 6.886, -13.717], [-1.514, 6.893, -13.746], [-1.85, 12.025, -13.7], [-2.786, 4.327, -13.729], [0.108, 4.301, -13.69], [-4.716, 12.008, -13.661], [-1.15, 1.761, -13.652], [-3.423, 14.624, -13.629], [-3.133, 9.463, -13.65], [-4.411, 6.925, -13.665], [-5.987, 9.455, -13.564], [-0.339, 11.155, -12.597], [-0.035, 6.005, -12.572], [1.282, 8.586, -12.532], [-1.609, 8.599, -12.558], [-4.835, 13.746, -12.502], [-5.801, 6.07, -12.5], [-1.298, 3.465, -12.509], [-2.932, 6.049, -12.563], [-3.223, 11.166, -12.467], [-6.108, 11.147, -12.424], [-7.376, 8.613, -12.375], [-4.508, 8.606, -12.383], [-0.126, 7.693, -11.417], [-2.727, 2.6, -11.364], [-1.68, 10.291, -11.358], [1.45, 5.169, -11.352], [-3.354, 12.89, -11.359], [2.728, 7.76, -11.263], [-4.355, 5.158, -11.385], [-1.483, 5.182, -11.398], [-2.974, 7.714, -11.332], [0.138, 2.646, -11.133], [-5.848, 7.74, -11.08], [-4.577, 10.34, -11.155], [-0.193, 9.165, -9.473], [1.243, 6.607, -9.293], [-4.717, 12.402, -9.305], [-1.385, 6.775, -9.356], [-0.176, 4.672, -9.273], [-6.05, 9.591, -9.053], [-2.26, 13.293, -9.07], [-3.809, 6.457, -9.318], [-2.464, 9.822, -8.918], [-1.614, 2.031, -9.03], [0.023, 11.588, -8.882], [-1.978, 7.948, -7.444], [-5.848, 7.608, -7.736], [-1.673, 3.891, -7.544], [-5.682, 11.318, -7.47], [1.91, 7.882, -7.5], [-2.038, 11.589, -7.397], [3.856, 7.669, -6.191], [0.1, 3.848, -6.075], [-0.015, 7.76, -6.119], [0.056, 11.53, -6.159], [-3.953, 7.676, -6.198], [-3.877, 11.52, -6.025], [0.0, 1.923, -4.76], [0.0, 5.77, -4.76], [0.0, 9.616, -4.76], [-3.846, 5.77, -4.76], [-3.846, 9.616, -4.76], [-3.846, 13.462, -4.76], [-1.923, 13.462, -3.4], [-5.77, 9.616, -3.4], [1.923, 5.77, -3.4], [1.923, 9.616, -3.4], [-1.923, 5.77, -3.4], [-1.923, 9.616, -3.4], [-5.77, 7.693, -2.04], [-5.77, 11.539, -2.04], [1.923, 7.693, -2.04], [-1.923, 3.846, -2.04], [-1.923, 7.693, -2.04], [-1.923, 11.539, -2.04], [0.0, 11.539, -0.68], [-3.846, 7.693, -0.68], [-3.846, 11.539, -0.68], [3.846, 7.693, -0.68], [0.0, 3.846, -0.68], [0.0, 7.693, -0.68], [-3.846, 5.77, 0.68], [-3.846, 9.616, 0.68], [-3.846, 13.462, 0.68], [0.0, 1.923, 0.68], [0.0, 5.77, 0.68], [0.0, 9.616, 0.68], [1.923, 9.616, 2.04], [-1.923, 5.77, 2.04], [-1.923, 9.616, 2.04], [-1.923, 13.462, 2.04], [-5.77, 9.616, 2.04], [1.923, 5.77, 2.04], [-1.923, 3.846, 3.4], [-1.923, 7.693, 3.4], [-1.923, 11.539, 3.4], [-5.77, 7.693, 3.4], [-5.77, 11.539, 3.4], [1.923, 7.693, 3.4], [3.846, 7.693, 4.76], [0.0, 3.846, 4.76], [0.0, 7.693, 4.76], [0.0, 11.539, 4.76], [-3.846, 7.693, 4.76], [-3.846, 11.539, 4.76], [-0.008, 1.929, 6.148], [0.079, 5.772, 6.117], [0.008, 9.617, 6.178], [-3.859, 5.766, 6.039], [-3.857, 9.619, 6.171], [-3.916, 13.452, 6.12], [-1.924, 5.795, 7.308], [-1.933, 13.439, 7.348], [-5.794, 9.52, 7.544], [1.933, 5.753, 7.596], [-1.926, 9.617, 7.551], [-1.908, 2.072, 7.547], [-2.02, 7.506, 8.825], [-1.936, 4.077, 8.824], [-5.71, 7.51, 8.834], [-1.844, 11.695, 8.854], [-5.781, 11.204, 9.188], [2.017, 8.275, 9.346], [1.942, 5.852, 10.068], [-2.039, 9.586, 10.283], [-3.801, 4.219, 10.299], [-3.868, 7.299, 10.328], [-0.154, 4.299, 10.396], [-3.522, 14.846, 10.447], [-3.607, 12.019, 10.496], [-0.418, 7.113, 10.52], [-4.581, 9.647, 10.66], [-0.209, 1.872, 10.691], [0.446, 9.48, 10.694], [-5.184, 5.818, 12.47], [-2.334, 5.83, 12.488], [1.868, 8.392, 12.553], [0.538, 5.807, 12.56], [-4.208, 13.512, 12.564], [-5.548, 11.012, 12.596], [-6.775, 8.418, 12.645], [-2.679, 10.946, 12.674], [-0.998, 8.412, 12.671], [-3.88, 8.406, 12.694], [0.209, 10.94, 12.686], [-0.711, 3.259, 12.718], [3.35, 7.548, 13.783], [-5.303, 7.522, 13.782], [-3.718, 4.987, 13.78], [0.48, 7.536, 13.801], [-2.738, 12.676, 13.801], [2.059, 4.986, 13.808], [-2.412, 7.514, 13.8], [-0.844, 4.99, 13.815], [-2.118, 2.39, 13.832], [0.783, 2.426, 13.845], [-4.057, 10.12, 13.856], [-1.163, 10.104, 13.881], [1.951, 6.684, 14.964], [-6.705, 6.677, 14.966], [-3.832, 6.664, 14.962], [-0.943, 6.671, 14.973], [-4.149, 11.823, 14.994], [-2.234, 4.128, 14.989], [-1.264, 11.83, 14.99], [-0.623, 1.541, 15.008], [0.664, 4.13, 15.004], [-5.436, 9.244, 15.01], [0.346, 9.234, 15.022], [-2.549, 9.235, 15.028], [-2.355, 5.817, 17.231], [-0.756, 3.258, 17.24], [-6.84, 8.373, 17.24], [-5.24, 5.822, 17.232], [0.209, 10.952, 17.242], [1.818, 8.371, 17.241], [-4.275, 13.515, 17.233], [-2.675, 10.953, 17.243], [-1.071, 8.371, 17.245], [0.535, 5.823, 17.235], [-5.56, 10.95, 17.24], [-3.96, 8.37, 17.244], [-2.228, 4.114, 19.488], [-0.624, 1.549, 19.487], [-6.715, 6.678, 19.491], [-1.266, 11.807, 19.49], [0.338, 9.241, 19.487], [1.94, 6.677, 19.49], [-4.151, 11.808, 19.49], [-2.548, 9.241, 19.488], [-0.945, 6.676, 19.49], [0.657, 4.115, 19.486], [-5.433, 9.242, 19.488], [-3.83, 6.676, 19.491], [-3.713, 4.972, 20.669], [-2.109, 2.409, 20.666], [3.338, 7.539, 20.668], [-2.753, 12.667, 20.67], [-1.148, 10.101, 20.668], [0.456, 7.537, 20.669], [2.056, 4.975, 20.669], [-4.035, 10.103, 20.668], [-2.43, 7.536, 20.67], [-0.827, 4.973, 20.668], [0.774, 2.411, 20.666], [-5.318, 7.538, 20.669], [-2.31, 5.828, 21.85], [-0.708, 3.269, 21.849], [-6.803, 8.402, 21.85], [-5.198, 5.833, 21.851], [0.256, 10.959, 21.848], [1.856, 8.399, 21.851], [-4.238, 13.529, 21.855], [-2.633, 10.962, 21.85], [-1.027, 8.395, 21.85], [0.574, 5.832, 21.853], [-5.521, 10.965, 21.85], [-3.917, 8.398, 21.849], [-2.168, 4.116, 24.112], [-0.592, 1.588, 24.118], [-6.685, 6.714, 24.091], [-1.206, 11.818, 24.085], [0.392, 9.265, 24.1], [1.971, 6.712, 24.106], [-4.126, 11.83, 24.092], [-2.501, 9.257, 24.073], [-0.895, 6.682, 24.093], [0.688, 4.13, 24.12], [-5.412, 9.28, 24.092], [-3.779, 6.687, 24.079]]}, "structure_relaxed_in_r2scan": {"lattice_angstrom": [[3.846, 7.693, 0.0], [-7.693, 7.693, 0.0], [-2.433, 1.509, 40.052]], "species": ["Ti", "Ti", "Ti", "Ti", "Ti", "Ti", "Ti", "Ti", "Ti", "Ti", "Ti", "Ti", "N", "N", "N", "N", "N", "N", "N", "N", "N", "N", "N", "N", "Ti", "Ti", "Ti", "Ti", "Ti", "Ti", "Ti", "Ti", "Ti", "Ti", "Ti", "Ti", "Si", "Si", "Si", "Si", "Si", "Si", "Si", "Si", "Si", "Si", "Ti", "Si", "Si", "Si", "Si", "Si", "Si", "Si", "Si", "Si", "Si", "Si", "Si", "Si", "Si", "Si", "Si", "Si", "Si", "Si", "Si", "Si", "Si", "Si", "Si", "Si", "Si", "Si", "Si", "Si", "Si", "Si", "Si", "Si", "Si", "Si", "Si", "Si", "Si", "Si", "Si", "Si", "Si", "Si", "Si", "Si", "Si", "Si", "Si", "Si", "Si", "Si", "Si", "Si", "Si", "Si", "Si", "Si", "Si", "Si", "Si", "Si", "Si", "Si", "Si", "Si", "Si", "Si", "Si", "Si", "Si", "Si", "Si", "Si", "Si", "Si", "Si", "Si", "Si", "Ti", "Ti", "Si", "Si", "Si", "Si", "Si", "Si", "Si", "Si", "Si", "Ti", "Ti", "Ti", "Ti", "Ti", "Ti", "Ti", "Ti", "Ti", "Ti", "Ti", "Ti", "N", "N", "N", "N", "N", "N", "N", "N", "N", "N", "N", "N", "Ti", "Ti", "Ti", "Ti", "Ti", "Ti", "Ti", "Ti", "Ti", "Ti", "Ti", "Ti", "Al", "Al", "Al", "Al", "Al", "Al", "Al", "Al", "Al", "Al", "Al", "Al", "Ti", "Ti", "Ti", "Ti", "Ti", "Ti", "Ti", "Ti", "Ti", "Ti", "Ti", "Ti", "N", "N", "N", "N", "N", "N", "N", "N", "N", "N", "N", "N", "Ti", "Ti", "Ti", "Ti", "Ti", "Ti", "Ti", "Ti", "Ti", "Ti", "Ti", "Ti", "Al", "Al", "Al", "Al", "Al", "Al", "Al", "Al", "Al", "Al", "Al", "Al"], "cartesian_positions_angstrom": [[-0.198, 9.442, -13.732], [1.408, 6.873, -13.717], [-1.492, 6.877, -13.735], [-1.824, 12.011, -13.703], [-2.77, 4.32, -13.712], [0.121, 4.292, -13.685], [-4.693, 12.002, -13.662], [-1.134, 1.756, -13.651], [-3.411, 14.61, -13.644], [-3.106, 9.454, -13.648], [-4.386, 6.909, -13.668], [-5.969, 9.442, -13.563], [-0.325, 11.144, -12.573], [-0.021, 5.989, -12.56], [1.304, 8.571, -12.535], [-1.597, 8.582, -12.551], [-4.809, 13.737, -12.505], [-5.786, 6.058, -12.518], [-1.281, 3.45, -12.495], [-2.92, 6.042, -12.545], [-3.198, 11.156, -12.466], [-6.087, 11.128, -12.433], [-7.357, 8.594, -12.388], [-4.492, 8.586, -12.392], [-0.113, 7.678, -11.414], [-2.72, 2.586, -11.353], [-1.655, 10.261, -11.341], [1.483, 5.158, -11.36], [-3.327, 12.88, -11.348], [2.738, 7.74, -11.269], [-4.347, 5.155, -11.373], [-1.472, 5.164, -11.368], [-2.968, 7.706, -11.292], [0.155, 2.621, -11.15], [-5.853, 7.714, -11.128], [-4.56, 10.315, -11.175], [-0.186, 9.132, -9.44], [1.255, 6.555, -9.288], [-4.709, 12.267, -9.316], [-1.336, 6.717, -9.33], [-0.136, 4.581, -9.277], [-5.959, 9.6, -9.045], [-2.254, 13.266, -9.079], [-3.785, 6.435, -9.277], [-2.482, 9.81, -8.92], [-1.624, 2.112, -9.024], [-0.032, 11.554, -8.874], [-1.939, 7.929, -7.448], [-5.816, 7.593, -7.735], [-1.762, 3.973, -7.522], [-5.757, 11.317, -7.436], [1.915, 7.922, -7.524], [-2.065, 11.586, -7.376], [3.863, 7.674, -6.202], [0.026, 3.847, -6.068], [0.006, 7.751, -6.113], [0.007, 11.54, -6.139], [-3.923, 7.674, -6.199], [-3.917, 11.519, -6.022], [0.0, 1.923, -4.76], [0.0, 5.77, -4.76], [0.0, 9.616, -4.76], [-3.846, 5.77, -4.76], [-3.846, 9.616, -4.76], [-3.846, 13.462, -4.76], [-1.923, 13.462, -3.4], [-5.77, 9.616, -3.4], [1.923, 5.77, -3.4], [1.923, 9.616, -3.4], [-1.923, 5.77, -3.4], [-1.923, 9.616, -3.4], [-5.77, 7.693, -2.04], [-5.77, 11.539, -2.04], [1.923, 7.693, -2.04], [-1.923, 3.846, -2.04], [-1.923, 7.693, -2.04], [-1.923, 11.539, -2.04], [0.0, 11.539, -0.68], [-3.846, 7.693, -0.68], [-3.846, 11.539, -0.68], [3.846, 7.693, -0.68], [0.0, 3.846, -0.68], [0.0, 7.693, -0.68], [-3.846, 5.77, 0.68], [-3.846, 9.616, 0.68], [-3.846, 13.462, 0.68], [0.0, 1.923, 0.68], [0.0, 5.77, 0.68], [0.0, 9.616, 0.68], [1.923, 9.616, 2.04], [-1.923, 5.77, 2.04], [-1.923, 9.616, 2.04], [-1.923, 13.462, 2.04], [-5.77, 9.616, 2.04], [1.923, 5.77, 2.04], [-1.923, 3.846, 3.4], [-1.923, 7.693, 3.4], [-1.923, 11.539, 3.4], [-5.77, 7.693, 3.4], [-5.77, 11.539, 3.4], [1.923, 7.693, 3.4], [3.846, 7.693, 4.76], [0.0, 3.846, 4.76], [0.0, 7.693, 4.76], [0.0, 11.539, 4.76], [-3.846, 7.693, 4.76], [-3.846, 11.539, 4.76], [-0.001, 1.929, 6.136], [0.076, 5.774, 6.113], [0.015, 9.614, 6.166], [-3.847, 5.771, 6.032], [-3.859, 9.621, 6.165], [-3.904, 13.456, 6.118], [-1.922, 5.801, 7.312], [-1.914, 13.463, 7.339], [-5.799, 9.529, 7.541], [1.934, 5.758, 7.594], [-1.922, 9.638, 7.521], [-1.894, 2.072, 7.531], [-1.99, 7.547, 8.795], [-1.952, 4.075, 8.82], [-5.684, 7.526, 8.834], [-1.845, 11.7, 8.805], [-5.812, 11.158, 9.254], [2.069, 8.237, 9.316], [1.953, 5.833, 10.063], [-1.967, 9.616, 10.268], [-3.814, 4.166, 10.292], [-3.832, 7.352, 10.32], [-0.197, 4.328, 10.423], [-3.529, 14.875, 10.442], [-3.533, 12.058, 10.5], [-0.417, 7.111, 10.531], [-4.453, 9.708, 10.662], [-0.126, 1.905, 10.68], [0.487, 9.456, 10.676], [-5.189, 5.802, 12.498], [-2.333, 5.82, 12.503], [1.862, 8.365, 12.555], [0.524, 5.797, 12.576], [-4.212, 13.507, 12.569], [-5.584, 10.998, 12.566], [-6.792, 8.407, 12.665], [-2.701, 10.932, 12.659], [-0.996, 8.41, 12.662], [-3.89, 8.399, 12.697], [0.208, 10.925, 12.681], [-0.727, 3.252, 12.719], [3.349, 7.528, 13.798], [-5.31, 7.503, 13.786], [-3.73, 4.982, 13.773], [0.467, 7.522, 13.811], [-2.746, 12.664, 13.804], [2.048, 4.979, 13.795], [-2.418, 7.501, 13.793], [-0.859, 4.98, 13.825], [-2.128, 2.376, 13.836], [0.765, 2.412, 13.862], [-4.072, 10.108, 13.865], [-1.171, 10.098, 13.865], [1.944, 6.666, 14.954], [-6.709, 6.657, 14.973], [-3.834, 6.655, 14.974], [-0.954, 6.667, 14.977], [-4.163, 11.804, 14.989], [-2.253, 4.118, 14.988], [-1.271, 11.814, 14.985], [-0.642, 1.53, 15.014], [0.655, 4.112, 15.0], [-5.444, 9.223, 15.007], [0.333, 9.222, 15.027], [-2.555, 9.218, 15.022], [-2.405, 5.779, 17.239], [-0.811, 3.222, 17.245], [-6.89, 8.334, 17.247], [-5.29, 5.78, 17.241], [0.158, 10.916, 17.249], [1.768, 8.33, 17.248], [-4.327, 13.477, 17.237], [-2.724, 10.912, 17.244], [-1.123, 8.335, 17.253], [0.486, 5.79, 17.24], [-5.61, 10.911, 17.245], [-4.005, 8.33, 17.249], [-2.231, 4.104, 19.494], [-0.627, 1.541, 19.491], [-6.719, 6.67, 19.496], [-1.27, 11.798, 19.496], [0.334, 9.231, 19.493], [1.938, 6.668, 19.494], [-4.153, 11.798, 19.492], [-2.552, 9.231, 19.494], [-0.948, 6.666, 19.495], [0.652, 4.106, 19.492], [-5.438, 9.234, 19.494], [-3.833, 6.666, 19.492], [-3.718, 4.965, 20.682], [-2.114, 2.401, 20.681], [3.334, 7.532, 20.681], [-2.758, 12.66, 20.681], [-1.153, 10.092, 20.682], [0.451, 7.528, 20.681], [2.052, 4.967, 20.68], [-4.039, 10.095, 20.681], [-2.435, 7.528, 20.681], [-0.832, 4.965, 20.683], [0.769, 2.404, 20.682], [-5.322, 7.53, 20.681], [-2.318, 5.824, 21.87], [-0.716, 3.265, 21.869], [-6.811, 8.396, 21.871], [-5.204, 5.826, 21.87], [0.247, 10.954, 21.867], [1.848, 8.394, 21.868], [-4.245, 13.524, 21.873], [-2.642, 10.957, 21.868], [-1.036, 8.387, 21.868], [0.567, 5.826, 21.871], [-5.527, 10.96, 21.866], [-3.926, 8.391, 21.868], [-2.13, 4.131, 24.136], [-0.556, 1.608, 24.136], [-6.64, 6.73, 24.116], [-1.166, 11.839, 24.115], [0.42, 9.281, 24.119], [2.008, 6.736, 24.126], [-4.084, 11.85, 24.116], [-2.469, 9.272, 24.097], [-0.865, 6.701, 24.118], [0.732, 4.148, 24.14], [-5.368, 9.297, 24.116], [-3.74, 6.702, 24.108]]}}], "notes_on_the_results": {"notes": ["the chemical potentials given are in the middle of the range that the two crystals allow; the search could add or remove atoms at those, as if from a reservoir, and the interface energy includes what that gained; had the two crystals been their only source, with pure elements left over, the same cells would give about 2.0 J/m², or less if those elements reacted in turn"]}, "run_times": ["structure search with the learned potential PET-MAD, 3 runs (214 to 354 atoms): 955 to 1,698 s each on 16 vCPUs (AMD EPYC).", "r²SCAN relaxation in our DFT code (354 atoms): 423 s on 60 vCPUs (AMD EPYC).", "r²SCAN single point in our DFT code (354 atoms): 2,205 s on 60 vCPUs (AMD EPYC).", "r²SCAN relaxation in our DFT code, 2 runs (214 to 232 atoms): 348 to 531 s each on 16 vCPUs (AMD EPYC).", "r²SCAN single point in our DFT code (214 atoms): 227 s on 16 vCPUs (AMD EPYC).", "r²SCAN single point in our DFT code (232 atoms): 201 s on 60 vCPUs (AMD EPYC)."]}